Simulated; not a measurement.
{"material": "amorphous Sn₅₂Ge₂₈W₂₀ oxide", "nominal_atomic_percent": {"Ge": 8.75, "O": 68.75, "Sn": 16.25, "W": 6.25}, "how_its_cells_were_made": "The learned potential PET-MAD-S 1.6 cooled 6 melts of about 100 atoms (starting temperature 3400 to 3800 K) at 75 to 84 K/ps, with its pressure corrected to DFT's, to 45% of their starting temperature, and then to 300 K in a few ps. VASP, in r²SCAN+rVV10 without spin, then relaxed each glass's atoms and volume at 0 K. Springs kept the hot anions from pairing. So fast a quench leaves more disorder than a real glass has, and the composition may really crystallise or unmix.", "cell": "Number 4 of 6. One cell's values scatter about the glass's.", "atoms_in_the_cell": {"Ge": 9, "O": 70, "Sn": 17, "W": 6}, "structure": {"method": "A learned potential's quench, last relaxed in r²SCAN+rVV10 by our DFT code.", "cubic_cell_side_angstrom": 11.071, "positions_angstrom": {"Ge": [[0.64, 6.24, 4.69], [4.37, 0.65, 2.4], [5.05, 2.66, 10.76], [3.74, 8.47, 2.15], [0.3, 11.02, 7.33], [5.0, 0.11, 5.6], [1.57, 2.02, 3.08], [7.18, 1.26, 3.2], [6.86, 9.93, 0.92]], "O": [[3.76, 10.12, 5.03], [5.54, 6.21, 9.7], [4.22, 5.22, 6.85], [3.96, 4.22, 10.93], [3.16, 7.82, 6.23], [7.98, 1.47, 8.07], [8.58, 7.27, 6.68], [1.31, 5.78, 0.42], [7.84, 7.23, 10.19], [4.36, 9.57, 8.51], [8.3, 6.9, 3.88], [6.38, 2.89, 3.03], [6.51, 0.36, 1.78], [2.97, 6.92, 9.19], [0.55, 10.36, 4.16], [7.03, 5.78, 1.82], [2.2, 5.44, 5.05], [5.73, 9.26, 10.88], [0.52, 6.09, 2.94], [0.51, 7.86, 5.11], [1.5, 2.66, 4.79], [10.5, 0.7, 5.99], [2.84, 0.87, 3.26], [9.07, 9.48, 5.24], [1.93, 9.74, 9.51], [6.52, 3.62, 0.3], [7.51, 9.53, 8.41], [2.76, 8.02, 3.48], [7.23, 4.74, 6.48], [4.35, 1.99, 1.26], [6.1, 8.09, 4.68], [3.19, 1.97, 9.77], [0.46, 7.79, 10.57], [8.05, 4.2, 9.06], [8.21, 4.29, 4.04], [5.44, 0.81, 3.94], [5.03, 7.3, 2.18], [8.49, 2.0, 2.05], [2.08, 3.57, 2.43], [0.67, 2.92, 10.79], [10.54, 5.41, 9.43], [6.31, 2.34, 6.04], [2.52, 11.01, 0.79], [8.35, 0.99, 4.47], [5.92, 7.7, 7.33], [11.04, 10.66, 0.12], [5.64, 1.11, 9.98], [5.66, 5.72, 4.33], [1.61, 0.85, 8.03], [10.6, 5.18, 5.5], [7.3, 8.7, 2.15], [0.54, 8.84, 1.83], [8.34, 10.42, 0.07], [9.33, 1.59, 10.48], [10.21, 10.39, 8.44], [4.58, 9.99, 2.15], [6.52, 10.5, 6.02], [1.44, 9.73, 6.81], [2.77, 8.32, 0.71], [10.7, 2.92, 8.25], [9.37, 10.54, 2.67], [0.01, 1.54, 2.58], [5.3, 3.51, 8.91], [2.01, 4.67, 9.22], [4.29, 1.01, 6.94], [0.84, 7.31, 7.95], [9.01, 4.48, 0.46], [9.61, 7.0, 1.3], [2.59, 3.26, 7.23], [4.2, 3.38, 4.71]], "Sn": [[2.65, 8.57, 8.02], [6.93, 3.07, 7.77], [8.55, 0.05, 9.22], [9.8, 0.72, 1.17], [1.47, 2.62, 8.85], [8.72, 5.72, 5.51], [4.05, 5.15, 8.9], [4.85, 6.86, 5.84], [9.76, 3.47, 9.89], [6.29, 8.15, 9.31], [7.43, 8.83, 6.41], [7.86, 3.91, 2.03], [6.28, 3.86, 4.82], [2.13, 3.97, 0.55], [2.03, 9.18, 4.92], [4.13, 0.47, 8.81], [7.26, 5.4, 10.55]], "W": [[0.22, 7.12, 1.43], [0.94, 6.38, 9.44], [6.73, 7.22, 3.03], [9.86, 10.82, 4.44], [1.53, 9.74, 0.2], [2.72, 3.77, 5.55]]}}, "density": {"method": "The volume that VASP's r²SCAN+rVV10 gave after the learned potential's quench.", "known_error": "It was 4% from the measured density (root mean square) in 45 oxide glasses and dense films.", "g_per_cm3": 5.99}, "thermal_conductivity": {"method": "Calculated by the harmonic theory of Allen and Feldman, in r²SCAN+rVV10 without spin, by our plane-wave PAW DFT code. That relaxed the cell's atoms again at its volume, to 0.003 eV/Å, and found its force constants by perturbation theory, at 500 eV and Γ. They were interpolated to 4×4×4 wavevectors, with the long-ranged forces of the Born charges. A mode's diffusivity sums its couplings to the others by the heat flux, and we gave that sum's delta function a Gaussian's standard deviation of 1.1 meV, which is four spacings of the lower half of the modes. The modes have Bose–Einstein statistics, and the structure is frozen at every temperature. Anharmonicity, the long free paths of sound waves, any electrons' heat and a film's interfaces are left out.", "known_error": "It usually reads low, and it failed its check on films. For about 55 bulk oxide glasses at room temperature, it gave a median 0.8 of the measured value, and 0.65 to 1.1 for eight in ten. About a quarter of those were measured as diffusivities, which we multiplied by our own heat capacities. For 19 oxide and nitride films the median was 0.8 too, but that range was 0.5 to 1.6, and it predicted the changes between one laboratory's films no better than assuming none. In–Zn and In–Ga–Zn oxides read 0.45 to 0.75, and no oxide of Hf or Zr could be checked. Other temperatures are nearly unchecked, and the cold values can be much lower still, as Si₃N₄'s was at 100 K.", "cautions": ["Some of these results are doubtful; see the notes after them."], "at_300_k_w_per_m_k": 0.644, "along_x_y_and_z_at_300_k_w_per_m_k": [0.62, 0.641, 0.67], "by_temperature_w_per_m_k": {"100 K": 0.377, "150 K": 0.486, "200 K": 0.558, "250 K": 0.608, "300 K": 0.644, "400 K": 0.69, "500 K": 0.716, "600 K": 0.733}, "notes_on_the_results": {"cautions": ["In this cell, some interpolated modes away from Γ are imaginary, and are left out."]}}, "dielectric_response": {"method": "Perturbation theory in r²SCAN+rVV10 by our DFT code, on a shifted 2×2×2 mesh, with the ions' part from the harmonic modes at Γ. One soft mode can dominate that part in a cell.", "known_error": "These weren't themselves checked against measurements. In 356 oxide cells both constants were a median 2% above those of a method in VASP, whose static constant erred by about 25% against measured oxides. That one was 1.6 to 1.8 times too high for five of nine films with much La or Zr, and only 0.4 to 0.6 of the four highest measured constants, those of Nb₂O₅, SrTa₂O₆, LaLuO₃ and a bismuth borate.", "electronic_dielectric_constant": 3.89, "static_dielectric_constant": 13.0, "mean_born_charges_e": {"Ge": 3.92, "O": -1.98, "Sn": 4.15, "W": 5.4}}, "run_times": ["r²SCAN+rVV10 relaxation, perturbation theory with a field and Allen–Feldman sums in our DFT code (102 atoms): 626 s on 16 vCPUs (AMD EPYC)."]}